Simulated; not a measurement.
{"formula": "NaBr", "space_group": "Fm-3m", "property": "the gap and the moments in a hybrid functional", "method": {"name": "a hybrid functional, starting from the crystal as relaxed in r²SCAN+rVV10", "program": "dft", "settings": {"hybrid": "PBE0"}, "run_in": "PBE0", "as_run": ["The DFT code calculated the crystal as relaxed in r²SCAN+rVV10, with no atom moved, in PBE0, which has 25% exact exchange at every range, with the rest of exchange and correlation from PBE."], "in_general": "Bands and any moments are made self-consistent in the hybrid from the ground state's magnetic order, with atoms held and without spin–orbit coupling. The less a crystal screens, the more exact exchange it needs. In our tests against 125 nonmagnetic solids' measured gaps, HSE06 was mostly nearer where PBE0 gave under 5 eV, which averaged 0.5 too wide. PBE0 was nearer above. Beyond 6.5 eV both fell short. The DFT code gives the levels and the moments, and our own scripts find the band edges among them."}, "notes": ["The DFT code calculated the crystal as relaxed in r²SCAN+rVV10, with no atom moved, in PBE0, which has 25% exact exchange at every range, with the rest of exchange and correlation from PBE."], "values": {"band_gap_by_PBE0_in_eV": 6.19}, "structure": {"cell": {"a": 5.897}, "sites": [["Na", "4a", 0, 0, 0], ["Br", "4b", 0.5, 0.5, 0.5]], "relaxed_in": "r²SCAN+rVV10", "starting_structure": "a measured one from the Crystallography Open Database"}, "notes_on_the_results": {"notes": ["Band gap (PBE0): 6.19 eV, direct, at Γ. r²SCAN+rVV10's own gap is 4.99 eV, and direct."]}, "run_times": {"this_calculation": ["PBE0 single point with band energies (2 atoms, 5×5×5 k-mesh, bands at 1 k-point): 2 s on 16 vCPUs (Intel Xeon)."]}}